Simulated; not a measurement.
{"property": "hyperfine couplings of a paramagnetic defect, as ESR and ENDOR would see them", "host": "4H-SiC", "formula": "SiC", "defect": "Cr on a site of Si", "symbol": "Cr_Si", "charge": 0, "spin_S": "1", "lies_on": "the quasi-cubic site of Si", "method": "Every coupling is calculated by DFT, and not measured, in the plane-wave PAW program VASP 6.6.1 (a patched build), with the tensors as in Szász, Hornos, Marsman and Gali (Phys. Rev. B 88, 075202). Each is under its method's name: the screened hybrid HSE06; DD-PBE0, an unscreened hybrid with a share of 1/ε∞ = 0.151 of exact exchange (with ε∞ from r²SCAN in our DFT code); the meta-GGA r²SCAN; or the GGA PBEsol. With less exact exchange a trapped carrier tends to spread further. The cell has 160 sites, on r²SCAN's lattice from our DFT code, with the Γ point alone, a cutoff of 400 eV and the PAW files C, Cr_pv and Si_GW. The starting structure and the spin came from an earlier search over sites, shapes and spins, in r²SCAN and HSE06 in our DFT code. HSE06 relaxed it at that spin, aiming at forces under 0.05 eV/Å. Each method was then made self-consistent at that one structure and spin, from HSE06's orbitals. To show the one k-point's error, which is probably smaller in the hybrids, PBEsol was also run on a 2×2×2 Monkhorst–Pack mesh. The contact term includes VASP's perturbative term for the core's polarisation at C and Cr, which VASP finds with a GGA's potential in every method. It leaves out the frozen core's polarisation at Si. No zero-field splitting is given, since this method can't give one for spins on heavier atoms or on separate anions. The calculation is scalar-relativistic, with no spin–orbit coupling, and so has no g shift and no orbital term. It has no vibrations either. Nuclear spins, moments and abundances are from EasySpin's table, after Stone (IAEA INDC(NDS)-0658 and 0650).", "lab_check": "For transition-metal guests' own nuclei, the method missed its check against 28 measured couplings: HSE06's median error in a coupling's size was 39%, with 8 within 30%. DD-PBE0's was 39%, r²SCAN's 51% and PBEsol's 48%. Even the 16 d³ and d⁵ ions of V to Fe, which have little orbital moment, were all too small in size in HSE06, by 30 to 57%. The 5 d⁷ and d⁸ ions of Co, Ni and Cu, whose orbital term is left out, were all too large, by 15 to 216%. For nuclei other than transition-metal guests' own, the method passed its check against 73 measured couplings of 45 centres: HSE06's median error in a coupling's size was 7%, with 65 within 30%. DD-PBE0's was 7%, r²SCAN's 10% and PBEsol's 19%. HSE06's median error in 16 measured quadrupole couplings' sizes was 8%, and 58 of 71 centres had the point group of their source's model. Signs weren't checked, and many of the measured values were read from abstracts or from others' tables. Another 8 measured centres have no finished calculation.", "known_error": "In tests in HSE06 on a few centres, the largest coupling of the atom with the most spin changed by up to 7% in a cell twice as large (5 centres, in SiC, AlN, Si₃N₄ and HfO₂), by up to 3% with a higher cutoff and finer grids (9 centres), and by under 1% when relaxed further (10). In the first two of those tests, weaker couplings changed by up to 11% and 6%. All of those were at the Γ point. For five more centres in smaller cells of InGaZnO₄, In₂O₃ and ZnO, three of them at a mean-value point, the higher cutoff and finer grids changed none by over 4%. In narrower gaps the spin reaches further, and the errors are larger: for Se⁺ in Si, in PBEsol, 512 sites on a mesh changed the nearest Si's coupling by about 20%, and a weaker one by over a factor of two. Each PAW file was tested on a few small radicals or free ions, against all-electron X2C in PySCF in the same functional, with the coupling's operator by our own code. Each isotope below has VASP's error in a for the worst test with s-like spin, and for the worst with pure p or d spin, whose a comes from polarisation alone, where there was such a test. Those errors are percentages of the all-electron HSE06 value, and a positive one lies on the side away from zero. With p or d spin, much of r²SCAN's and PBEsol's difference from HSE06 in a is this error in the core's treatment, so b and the atoms' spins compare the functionals more fairly. The field gradients weren't tested in that way. Quadrupole couplings of B, Zn, Ga, Ge and In may be somewhat off. Searching 47 defects again, with three times the random moves, found a state that was over 0.1 eV lower at 5 of their 154 stable charges (3%), all in oxides.", "definitions": "Couplings are for H = S·A·I, with the state's whole spin S, and include the sign of the isotope's magnetic moment. The isotropic part a is the contact term. The axial part b is half of the dipolar principal value of largest size, so an axial tensor has a + 2b along its axis and a − b across it. At g = 2, 28.0 MHz splits a line by 1 mT. Vzz is the electric field gradient's principal value of largest size, and η is |Vxx − Vyy|/|Vzz|. In the methods other than HSE06, b and Vzz are from the principal values whose axes lie nearest to HSE06's. An atom's spin is the net spin, in electrons, of all the space that is nearer to it than to any other atom, so a vacancy's is shared among its neighbours. The parts by angular momentum are those within its PAW sphere, which misses much of a diffuse orbital and can take in some of a neighbour's. Places are in Å from the defect's middle. They and the axes are in the Cartesian frame of the primitive cell below. A small v is a vacancy.", "notes": ["Spin lies in the d shell of Cr. Except in high-spin d⁵ and octahedral d³, the missing orbital term can change its couplings by up to a factor of three, or even their sign."], "structure_in_HSE06": {"in_words": "One Cr lies on a 4-fold site of Si, with 4 C at 1.94 to 1.97 Å.", "atoms_as_element_x_y_z_spin": ["Cr 0.00 0.00 0.00 2.21", "C 0.00 -1.84 -0.61 -0.07", "C -1.59 0.93 -0.61 -0.07", "C 1.60 0.93 -0.61 -0.07", "C 0.00 0.00 1.97 -0.06"]}, "spin_on_all_atoms_by_element": {"HSE06": {"C": -0.31, "Cr": 2.21, "Si": 0.1}, "DD-PBE0": {"C": -0.23, "Cr": 2.12, "Si": 0.11}, "r²SCAN": {"C": -0.21, "Cr": 2.08, "Si": 0.13}, "PBEsol": {"C": -0.1, "Cr": 1.95, "Si": 0.15}, "PBEsol on the mesh": {"C": -0.1, "Cr": 1.95, "Si": 0.14}}, "isotopes": {"⁵³Cr": {"I": "3/2", "γ/2π_MHz/T": -2.411, "Q_barn": -0.15, "natural_abundance_percent": 9.501, "tests_on_radicals": {"with pure d spin": {"all_electron_a_in_HSE06_MHz": 62.9, "VASP's_error_percent": {"HSE06": 1, "r²SCAN": 27, "PBEsol": 7}}}}, "¹³C": {"I": "1/2", "γ/2π_MHz/T": 10.708, "natural_abundance_percent": 1.07, "tests_on_radicals": {"with s-like spin": {"all_electron_a_in_HSE06_MHz": 288, "VASP's_error_percent": {"HSE06": 1, "r²SCAN": 9, "PBEsol": 5}}, "with pure p spin": {"all_electron_a_in_HSE06_MHz": 83.2, "VASP's_error_percent": {"HSE06": 5, "r²SCAN": 40, "PBEsol": 19}}, "VASP's_error_in_b_in_HSE06_percent": 3}}, "²⁹Si": {"I": "1/2", "γ/2π_MHz/T": -8.465, "natural_abundance_percent": 4.6832, "tests_on_radicals": {"with s-like spin": {"all_electron_a_in_HSE06_MHz": -416, "VASP's_error_percent": {"HSE06": 1, "r²SCAN": -5, "PBEsol": 2}}, "with pure p spin": {"all_electron_a_in_HSE06_MHz": -145, "VASP's_error_percent": {"HSE06": 3, "r²SCAN": -15, "PBEsol": 8}}, "VASP's_error_in_b_in_HSE06_percent": -1}}}, "about_the_shells": "No symmetry was imposed on the runs. The approximate point group has those of the crystal's operations that keep the nearby atoms within 0.07 Å (0.2 Å in a flexible network, if its bonds match), and the main spins and their couplings within 15%, in HSE06 or on a mesh if one was run. Spins and tensors are averaged over it, since the supercell and its k-point often have less symmetry than the defect. Where they split like nuclei by more than that, the group found is too low. A shell is the nuclei of one element that lie about as far from the defect's middle and whose principal values match within about 5% of the largest, by symmetry or by chance. Its values are their mean, and its place, neighbours and axis are those of one of them. Only the defect's own atoms, those with the most spin and the most strongly coupled are given, and none that lies nearly as close to the defect's image in the next cell. The values are for one frozen structure, whose spin can be gathered on fewer atoms than ESR finds. A real centre that hops or tunnels between like distortions shows their average, and one on another of the host's sites may differ.", "approximate_point_group": "C3v", "shells": [{"nucleus": "⁵³Cr", "count": 1, "role": "the defect's own and the one with the most spin in HSE06", "place_Å": "0.00 0.00 0.00", "neighbours": "4 C at 1.94 to 1.97 Å", "spin_on_each_atom": {"HSE06": 2.212, "DD-PBE0": 2.121, "r²SCAN": 2.078, "PBEsol": 1.954, "PBEsol on the mesh": 1.954}, "spin_in_its_sphere_in_HSE06": {"s": 0.023, "p": -0.01, "d": 2.187}, "isotropic_a_MHz": {"HSE06": 16.4, "DD-PBE0": 16.3, "r²SCAN": 7.73, "PBEsol": 17.5, "PBEsol on the mesh": 17.5}, "core's_part_of_a_in_HSE06_MHz": 61.7, "axial_b_MHz": {"HSE06": -1.25, "DD-PBE0": -1.25, "r²SCAN": -1.19, "PBEsol": -1.24, "PBEsol on the mesh": -1.32}, "principal_values_in_HSE06_MHz": [17.7, 17.7, 13.9], "axis_of_b_in_HSE06": "0.00 0.00 1.00", "quadrupole_coupling_eQVzz/h_MHz": {"HSE06": -2.71, "DD-PBE0": -2.98, "r²SCAN": -3.16, "PBEsol": -3.54, "PBEsol on the mesh": -3.1}, "η_in_HSE06": 0.0}, {"nucleus": "¹³C", "count": 3, "place_Å": "0.00 -1.84 -0.61", "from_the_nearest_atom_with_the_most_spin_Å": 1.94, "neighbours": "3 Si at 1.87 to 1.88 Å and 1 Cr at 1.94 Å", "spin_on_each_atom": {"HSE06": -0.07, "DD-PBE0": -0.053, "r²SCAN": -0.046, "PBEsol": -0.025, "PBEsol on the mesh": -0.024}, "spin_in_its_sphere_in_HSE06": {"s": -0.008, "p": -0.053}, "isotropic_a_MHz": {"HSE06": -22.2, "DD-PBE0": -19.3, "r²SCAN": -17.6, "PBEsol": -14.9, "PBEsol on the mesh": -15.1}, "core's_part_of_a_in_HSE06_MHz": 5.07, "axial_b_MHz": {"HSE06": -1.66, "DD-PBE0": -1.19, "r²SCAN": -1.03, "PBEsol": -0.47, "PBEsol on the mesh": -0.49}, "principal_values_in_HSE06_MHz": [-25.5, -20.7, -20.3], "axis_of_b_in_HSE06": "0.00 0.96 0.30"}, {"nucleus": "¹³C", "count": 1, "place_Å": "0.00 0.00 1.97", "from_the_nearest_atom_with_the_most_spin_Å": 1.97, "neighbours": "3 Si at 1.88 Å and 1 Cr at 1.97 Å", "spin_on_each_atom": {"HSE06": -0.057, "DD-PBE0": -0.042, "r²SCAN": -0.035, "PBEsol": -0.018, "PBEsol on the mesh": -0.019}, "spin_in_its_sphere_in_HSE06": {"s": -0.008, "p": -0.045}, "isotropic_a_MHz": {"HSE06": -23.3, "DD-PBE0": -20.5, "r²SCAN": -18.1, "PBEsol": -16.2, "PBEsol on the mesh": -16.5}, "core's_part_of_a_in_HSE06_MHz": 4.2, "axial_b_MHz": {"HSE06": -1.1, "DD-PBE0": -0.76, "r²SCAN": -0.58, "PBEsol": -0.26, "PBEsol on the mesh": -0.29}, "principal_values_in_HSE06_MHz": [-25.5, -22.2, -22.2], "axis_of_b_in_HSE06": "0.00 0.00 1.00"}, {"nucleus": "²⁹Si", "count": 9, "place_Å": "0.00 -1.79 -2.50", "from_the_nearest_atom_with_the_most_spin_Å": 3.07, "neighbours": "4 C at 1.88 to 1.89 Å", "spin_on_each_atom": {"HSE06": 0.008, "DD-PBE0": 0.009, "r²SCAN": 0.01, "PBEsol": 0.011, "PBEsol on the mesh": 0.01}, "spin_in_its_sphere_in_HSE06": {"s": 0.003, "p": 0.005, "d": -0.001}, "isotropic_a_MHz": {"HSE06": -14.7, "DD-PBE0": -15.4, "r²SCAN": -17.0, "PBEsol": -17.7, "PBEsol on the mesh": -16.2}, "axial_b_MHz": {"HSE06": -1.11, "DD-PBE0": -1.13, "r²SCAN": -1.14, "PBEsol": -1.17, "PBEsol on the mesh": -1.21}, "principal_values_in_HSE06_MHz": [-16.9, -13.7, -13.5], "axis_of_b_in_HSE06": "0.00 0.32 0.95"}, {"nucleus": "²⁹Si", "count": 3, "place_Å": "0.00 1.79 2.56", "from_the_nearest_atom_with_the_most_spin_Å": 3.12, "neighbours": "4 C at 1.88 to 1.90 Å", "spin_on_each_atom": {"HSE06": 0.008, "DD-PBE0": 0.009, "r²SCAN": 0.01, "PBEsol": 0.011, "PBEsol on the mesh": 0.011}, "spin_in_its_sphere_in_HSE06": {"s": 0.003, "p": 0.005, "d": -0.001}, "isotropic_a_MHz": {"HSE06": -13.0, "DD-PBE0": -13.8, "r²SCAN": -15.1, "PBEsol": -15.8, "PBEsol on the mesh": -16.2}, "axial_b_MHz": {"HSE06": -1.11, "DD-PBE0": -1.14, "r²SCAN": -1.15, "PBEsol": -1.19, "PBEsol on the mesh": -1.17}, "principal_values_in_HSE06_MHz": [-15.3, -12.0, -11.8], "axis_of_b_in_HSE06": "0.00 0.82 0.57"}, {"nucleus": "¹³C", "count": 1, "place_Å": "0.00 0.00 -3.11", "from_the_nearest_atom_with_the_most_spin_Å": 3.11, "neighbours": "4 Si at 1.89 to 1.90 Å", "spin_on_each_atom": {"HSE06": -0.006, "DD-PBE0": -0.006, "r²SCAN": -0.006, "PBEsol": -0.005, "PBEsol on the mesh": -0.005}, "spin_in_its_sphere_in_HSE06": {"p": -0.004}, "isotropic_a_MHz": {"HSE06": -0.55, "DD-PBE0": -0.53, "r²SCAN": -1.04, "PBEsol": -0.47, "PBEsol on the mesh": -0.48}, "core's_part_of_a_in_HSE06_MHz": 0.44, "axial_b_MHz": {"HSE06": 0.9, "DD-PBE0": 0.86, "r²SCAN": 0.85, "PBEsol": 0.81, "PBEsol on the mesh": 0.8}, "principal_values_in_HSE06_MHz": [-1.45, -1.45, 1.26], "axis_of_b_in_HSE06": "0.00 0.00 1.00"}, {"nucleus": "¹³C", "count": 6, "place_Å": "3.08 0.00 1.93", "from_the_nearest_atom_with_the_most_spin_Å": 3.64, "neighbours": "4 Si at 1.88 to 1.89 Å", "spin_on_each_atom": {"HSE06": 0.0, "DD-PBE0": 0.0, "r²SCAN": 0.0, "PBEsol": 0.001, "PBEsol on the mesh": 0.001}, "isotropic_a_MHz": {"HSE06": 0.28, "DD-PBE0": 0.28, "r²SCAN": 0.23, "PBEsol": 0.32, "PBEsol on the mesh": 0.21}, "core's_part_of_a_in_HSE06_MHz": 0.02, "axial_b_MHz": {"HSE06": 0.47, "DD-PBE0": 0.46, "r²SCAN": 0.45, "PBEsol": 0.45, "PBEsol on the mesh": 0.45}, "principal_values_in_HSE06_MHz": [1.22, -0.23, -0.13], "axis_of_b_in_HSE06": "0.86 -0.01 0.52"}, {"nucleus": "²⁹Si", "count": 1, "place_Å": "0.00 0.00 5.07", "from_the_nearest_atom_with_the_most_spin_Å": 5.07, "neighbours": "4 C at 1.88 to 1.89 Å", "spin_on_each_atom": {"HSE06": 0.0, "DD-PBE0": 0.0, "r²SCAN": 0.0, "PBEsol": 0.0, "PBEsol on the mesh": 0.0}, "isotropic_a_MHz": {"HSE06": 1.04, "DD-PBE0": 0.87, "r²SCAN": 0.79, "PBEsol": 0.86, "PBEsol on the mesh": 0.91}, "axial_b_MHz": {"HSE06": -0.08, "DD-PBE0": -0.08, "r²SCAN": -0.08, "PBEsol": -0.07, "PBEsol on the mesh": -0.07}, "principal_values_in_HSE06_MHz": [1.12, 1.12, 0.87], "axis_of_b_in_HSE06": "0.00 0.00 1.00"}], "agreement_between_methods": {"about": "Each is against HSE06. The overlap is 1 − Σ|s − s′|/Σ(|s| + |s′|) over all atoms, and is 1 where their spins are the same. The counts and the mean are over the shells above that have a principal value of 5 MHz or more in HSE06, and the mean is of the changes' sizes, in the principal value whose axis lies nearest to that of HSE06's largest.", "DD-PBE0": {"overlap_of_the_atoms'_spins": 0.96, "shells_with_the_same_sign_of_a": "5 of 5", "same_strongest_shell": false, "mean_change_in_the_largest_principal_value_percent": 8}, "r²SCAN": {"overlap_of_the_atoms'_spins": 0.95, "shells_with_the_same_sign_of_a": "5 of 5", "same_strongest_shell": true, "mean_change_in_the_largest_principal_value_percent": 25}, "PBEsol": {"overlap_of_the_atoms'_spins": 0.89, "shells_with_the_same_sign_of_a": "5 of 5", "same_strongest_shell": false, "mean_change_in_the_largest_principal_value_percent": 23}}, "host_crystal": {"space_group": "P6_3mc", "primitive_cell_Å": ["3.0779 0.0000 0.0000", "-1.5390 2.6655 0.0000", "0.0000 0.0000 10.0772"], "supercell_matrix": [[0, 4, 0], [2, -1, -1], [-5, -2, 0]], "nearest_image_Å": 12.3}, "run_times": ["a rough start in PBEsol or PBEsol+U, an HSE06 relaxation, and the couplings in HSE06 and then in the three other methods, and in PBEsol on a mesh, in VASP (160 atoms): 8,947 s on 16 vCPUs (AMD EPYC)."]}